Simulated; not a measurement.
{"film": "amorphous In₂O₃", "defect": "an oxygen vacancy", "method": "Plane-wave PAW DFT in VASP 6.6.1, with the potentials In_d, Ga_d_GW, Zn, O and H, at 450 eV, in a periodic amorphous cell of about 72 metal atoms, made self-consistent at the one k-point (¼, ¼, ¼). Each run begins with a rough one in PBEsol, which in a charged cell gives a BRMIX warning, as it starts from neutral atoms. Every run is a single point at a structure that r²SCAN relaxed in our DFT code, in a cell that a learned potential had quenched. A defect's structure is a minimum from a search about one site. It needn't be the lowest there, nor its charge the stable one. The cell has one defect for about 100 O, and a uniform background cancels any charge. Its O are matched to the perfect film's by the least movement, which also names any vacant site, and a distance from the defect is from the nearest of that site and its H. The O K edge is the absorption of X-rays by one O's 1s electron, in the dipole approximation, as the mean of three polarisations. The cell is made self-consistent, without spin, with a whole 1s electron or half of one taken from that O and from the cell, in the meta-GGA r²SCAN or LAK. With that density held, the empty levels are found at four special k-points. A line's energy is its level, plus the cost in total energy of the whole hole in the same functional, plus one constant for each method, which puts crystalline ZnO's highest peak at 537.6 eV, the median of seven published spectra, which span 1.1 eV. Lines are Gaussians, 1 eV wide at half height, and there are no vibrations or excitations of a second electron. Everything is for 528 to 548 eV. The edge is where the cross-section first reaches 0.25 Mb, the mean energy is weighted by it, and a peak is a maximum that stands out by 3% of the highest. An initial-state shift is the depth of r²SCAN's 1s level with no hole, less the mean in the perfect cell. For that, the levels of the half of the atoms that lie furthest from the defect are aligned with the perfect cell's. The O is the hydroxyl's, or at a vacancy the one within 4 Å whose level the vacancy changes most, up or down. It's compared with the O at the same site of the perfect film. A film's spectrum would be the mean over all its O. The initial-state shifts aren't corrected for the charged defect's periodic images or background. In, Ga and Zn count as bonded to O within 2.65, 2.35 and 2.5 Å, and to H within 2.45, 2.2 and 2.25, and H to O within 1.3.", "film's_making": "The film is modelled by 7 cubic, periodic and stoichiometric cells of 180 atoms, with no surface and no hydrogen of their own. A learned potential cooled each from a melt, at 30 K/ps from 1,900 to 700 K, at no pressure. Most compositions were cooled more slowly, but those like this one then tend to crystallise. 5 more of this film's cells were dropped for beginning to crystallise. r²SCAN relaxed the cells to zero pressure, though a cube keeps a shear stress of about 1 GPa, and aged them: it put a vacancy (neutral, and +2) or a proton at each O, or a hydride beside each metal atom, relaxed, undid that and relaxed again, and kept any form that was over 0.04 eV lower with no O–O or metal–metal bond. A wider search can still find lower ones. A sputtered or ALD film isn't made so, and its structure may differ.", "known_errors": "At three sites in r²SCAN with a whole hole, a 3×3×3 mesh in place of the four k-points changed the cross-section by 1% on average, and moved the edge and peaks by at most 0.1 eV, though a faint peak can come or go. No larger cell was tried, and no second code has repeated a spectrum.", "lab_check": "Six measured peaks of crystalline β-Ga₂O₃, In₂O₃ and Mg(OH)₂ were compared with our nearest ones. On the scale that we had fixed beforehand, from the highest peaks of ZnO and MgO, r²SCAN's with a whole hole were 1.0 eV off on average, or 30% of the peaks' spacing, which misses our bar of 15%. That matched different peaks of MgO, so after seeing the spectra we set the scale here on ZnO alone. On it the miss is 0.5 eV (15%) with a whole hole in either functional, which is no fresh test. Half a hole does as well on the oxides, but gives no separate first peak in the hydroxide. The heights weren't checked, and we found no measured spectrum of a film like these or of a defect.", "series": "O K edges: oxygen vacancies in amorphous In₂O₃", "cell": {"name": "cell 6, site 127", "atoms_with_no_defect": "In72 O108", "side_Å": 13.45, "film's_density_g/cm³": 6.77}, "charge": "+2", "metals_about_the_vacant_site_in_the_perfect_film": "In3", "atoms_within_4_Å_of_the_defect_or_described_below,_by_their_numbers_in_this_cell,_xyz_in_Å": "the vacant site: 0.00 0.00 0.00; In 47: -1.92 -0.71 0.60; In 8: 0.12 2.13 0.66; O 118: -1.80 1.35 1.03; In 34: 2.48 -0.39 -0.19; O 133: -1.10 -2.16 -0.68; O 172: 2.09 1.52 0.59; O 139: -0.76 -1.82 2.00; O 117: 2.07 0.32 -2.12; O 83: 0.07 2.83 -1.27; O 137: 1.90 -2.42 -0.46; O 164: 2.37 -1.12 1.95; In 35: 0.12 -3.38 0.44; O 178: -3.48 -1.02 -0.80; In 70: 1.72 2.31 -2.41; In 51: 0.95 -2.01 3.26", "O": "atom 172", "is": "the most changed O within 4 Å", "neighbours_(and_how_many_O_each_metal_has)": "In at 2.06 Å (4 O), In at 2.10 Å (5 O), In at 2.21 Å (6 O)", "from_the_defect_Å": 2.65, "in_the_perfect_film": "In at 2.12 Å (6 O), In at 2.14 Å (6 O), In at 2.16 Å (5 O)", "moved_from_there_Å": 0.2, "initial-state_shift_in_r²SCAN_eV": 0.39, "of_which_the_change_from_the_perfect_film_eV": 0.9, "absorption_in_the_perfect_film": {"cross-section_in_Mb_at_every_0.5_eV_from_528_eV": {"r²SCAN, whole hole": "0.00 0.00 0.00 0.01 0.03 0.08 0.18 0.34 0.59 0.88 1.03 0.96 0.70 0.56 0.59 0.60 0.59 0.60 0.65 0.72 0.81 0.83 0.74 0.66 0.58 0.48 0.42 0.36 0.30 0.27 0.26 0.25 0.25 0.25 0.24 0.24 0.25 0.26 0.30 0.36 0.39", "r²SCAN, half a hole": "0.00 0.00 0.01 0.03 0.07 0.13 0.22 0.37 0.56 0.82 1.06 1.05 0.87 0.71 0.67 0.67 0.65 0.68 0.74 0.87 1.00 1.00 0.95 0.90 0.79 0.68 0.58 0.46 0.39 0.35 0.32 0.30 0.30 0.27 0.26 0.26 0.26 0.30 0.35 0.39 0.39", "LAK, whole hole": "0.00 0.00 0.00 0.01 0.03 0.09 0.20 0.35 0.60 0.86 0.99 0.93 0.72 0.58 0.58 0.57 0.56 0.60 0.65 0.70 0.76 0.78 0.70 0.63 0.56 0.47 0.41 0.37 0.30 0.26 0.25 0.24 0.24 0.25 0.24 0.23 0.24 0.26 0.31 0.37 0.39"}, "peaks_in_eV_(and_Mb)": {"r²SCAN, whole hole": "533.1 (1.04), 538.3 (0.84)", "r²SCAN, half a hole": "533.2 (1.09), 538.2 (1.01)", "LAK, whole hole": "533.1 (0.99), 538.3 (0.78)"}, "edge_eV": {"r²SCAN, whole hole": 531.25, "r²SCAN, half a hole": 531.13, "LAK, whole hole": 531.19}, "mean_energy_eV": {"r²SCAN, whole hole": 537.87, "r²SCAN, half a hole": 537.99, "LAK, whole hole": 537.86}}, "absorption_with_the_defect": {"cross-section_in_Mb_at_every_0.5_eV_from_528_eV": {"r²SCAN, whole hole": "0.00 0.00 0.00 0.02 0.10 0.22 0.31 0.43 0.63 0.83 0.96 0.94 0.92 0.77 0.52 0.43 0.42 0.46 0.49 0.51 0.53 0.57 0.60 0.59 0.56 0.58 0.58 0.52 0.43 0.39 0.38 0.35 0.31 0.29 0.29 0.27 0.25 0.27 0.31 0.32 0.37", "r²SCAN, half a hole": "0.00 0.00 0.01 0.04 0.12 0.26 0.39 0.47 0.59 0.79 0.97 1.11 1.22 1.02 0.68 0.52 0.53 0.55 0.57 0.60 0.64 0.70 0.71 0.69 0.70 0.74 0.72 0.61 0.52 0.50 0.47 0.41 0.36 0.36 0.33 0.29 0.29 0.31 0.32 0.36 0.42", "LAK, whole hole": "0.00 0.00 0.00 0.04 0.15 0.24 0.30 0.45 0.65 0.83 0.92 0.90 0.90 0.74 0.50 0.42 0.41 0.45 0.50 0.51 0.52 0.54 0.56 0.56 0.55 0.55 0.55 0.51 0.44 0.39 0.36 0.32 0.29 0.28 0.29 0.27 0.25 0.26 0.30 0.33 0.37"}, "peaks_in_eV_(and_Mb)": {"r²SCAN, whole hole": "533.1 (0.96), 539.1 (0.60)", "r²SCAN, half a hole": "534.0 (1.22), 540.6 (0.74)", "LAK, whole hole": "533.0 (0.92), 539.3 (0.56)"}, "edge_eV": {"r²SCAN, whole hole": 530.65, "r²SCAN, half a hole": 530.46, "LAK, whole hole": 530.58}, "mean_energy_eV": {"r²SCAN, whole hole": 537.93, "r²SCAN, half a hole": 537.98, "LAK, whole hole": 537.87}}, "change_from_the_perfect_film_eV": {"edge": {"r²SCAN, whole hole": -0.6, "r²SCAN, half a hole": -0.67, "LAK, whole hole": -0.61}, "mean energy": {"r²SCAN, whole hole": 0.06, "r²SCAN, half a hole": -0.01, "LAK, whole hole": 0.01}}, "run_times": ["r²SCAN ground state, with core levels and field gradients, in VASP, 2 runs (179 to 180 atoms): 550 to 709 s each on 16 vCPUs (AMD EPYC).", "r²SCAN single point with a core hole, and its absorption at that density, in VASP, 2 runs (179 to 180 atoms): 1,918 to 3,681 s each on 16 vCPUs (AMD EPYC, Intel Xeon).", "r²SCAN single point with half a core hole, and its absorption at that density, in VASP, 2 runs (179 to 180 atoms): 2,041 to 2,062 s each on 16 vCPUs (Intel Xeon).", "LAK single point with a core hole, and its absorption at that density, in VASP, 2 runs (179 to 180 atoms): 2,490 to 2,508 s each on 16 vCPUs (AMD EPYC, Intel Xeon).", "LAK ground state, with core levels and field gradients, in VASP, 2 runs (179 to 180 atoms): 684 to 957 s each on 16 vCPUs (AMD EPYC, Intel Xeon)."]}